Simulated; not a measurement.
{"formula": "K3GdNb2O8", "space_group": "P-3m1", "property": "relaxed structure and formation energy", "method": {"name": "r²SCAN", "program": "dft", "known_error": "On oxides and halides in our tests, it missed measured formation enthalpies by 0.07 eV per atom and volumes by 1% on average. Its competing phases and elements may have used any of our builds. Put on one zero, their energies agreed within 0.13 meV per atom in nine of ten, but about one magnetic run in fifty ended in another state."}, "notes": ["A learned potential took the relaxation's first steps, and DFT finished it. No distortion of lower symmetry was looked for, except any that an order of spins or orbitals brings, so the crystal may be unstable against one.", "The hull is built from a list of measured and predicted phases of these elements, in the same method. Most of those were relaxed by a learned potential and then loosely by DFT, which in a few left the potential's cell as it was.", "In our tests the cohesive energies of 22 transition metals missed by 0.4 eV per atom on average, and a compound carries its elements' errors in proportion.", "A label such as K1 counts that element's sites, in the structure's order.", "The formation energy is relative to bcc K, ferromagnetic hcp Gd, bcc Nb and O₂ molecules.", "Our list of phases has no other structure of this formula, so none was compared.", "In a wide-gap oxide of Ti, V, Nb, Ta, Mo or W, the gap in r²SCAN is typically 0 to 15% below the measured edge of absorption, by our tests.", "r²SCAN can choose the wrong magnetic order, or give one to a crystal that really has none."], "caution": "Some of these results are doubtful; see the notes after them.", "values": {"formation_energy_eV_per_atom": -2.809, "energy_above_hull_meV_per_atom": 31, "cohesive_energy_eV_per_atom": 5.82, "band_gap_eV": 4.8, "gap_is_direct": true, "least_direct_gap_eV": 4.8, "density_g_per_cm3": 3.92, "volume_Å3_per_atom": 17.82, "magnetic_order": "ferromagnetic", "kind_of_order_is_decided_in_this_method": false, "net_moment_μB_per_formula_unit": 7.0, "dimensions_of_bonding": 3, "is_polar": false, "nearest_neighbours_Å": {"Nb–O": 1.79, "Gd–O": 2.29, "K–O": 2.48}, "neighbours": {"K1": "12 O (6 at 3.03 and 6 at 3.55 Å)", "K2": "10 O (1 at 2.48, 6 at 3.07 and 3 at 3.16 Å)", "Gd": "6 O at 2.29 Å [GdO₆ octahedron, angles 87 to 93°]", "Nb": "4 O (1 at 1.79 and 3 at 1.87 Å) [NbO₄ tetrahedron]", "O1": "1 Nb at 1.79 Å and 4 K (1 at 2.48 and 3 at 3.55 Å)", "O2": "1 Nb at 1.87 Å, 1 Gd at 2.29 Å and 4 K (1 at 3.03, 2 at 3.07 and 1 at 3.16 Å)"}, "shortest_distances_of_other_pairs_Å": {"K–Nb": 3.36, "K–Gd": 3.76}, "lowest_mixture_of_other_formulas": [{"formula": "KNbO3", "space_group": "R3m", "share_of_atoms": 0.357, "formation_energy_eV_per_atom": -2.777, "structure_is_from": "the Materials Project"}, {"formula": "KGd2NbO6", "space_group": "C2/m", "share_of_atoms": 0.357, "formation_energy_eV_per_atom": -3.261, "structure_is_by_analogy": true}, {"formula": "K3NbO4", "space_group": "P-1", "share_of_atoms": 0.286, "formation_energy_eV_per_atom": -2.393, "structure_is_by_analogy": true}], "energy_above_that_mixture_meV_per_atom": 31}, "structure": {"cell": {"a": 6.142, "c": 7.634}, "sites": [["K", "1a", 0, 0, 0], ["K", "2d", "1/3", "2/3", 0.3359], ["Gd", "1b", 0, 0, 0.5], ["Nb", "2d", "1/3", "2/3", 0.7761], ["O", "2d", "1/3", "2/3", 0.0108], ["O", "6i", 0.1708, 0.8292, 0.6828]], "relaxed_in": "r²SCAN", "before_relaxation": {"source": "a calculated one, made by putting other elements into a structure from the Materials Project or the Crystallography Open Database and relaxing it with the learned potential PET-OMat", "space_group": "P-3m1", "cell": {"a": 6.237, "c": 7.782}, "sites": [["K", "1a", 0, 0, 0], ["K", "2d", "1/3", "2/3", 0.3261], ["Gd", "1b", 0, 0, 0.5], ["Nb", "2d", "1/3", "2/3", 0.7694], ["O", "2d", "1/3", "2/3", 0.0033], ["O", "6i", 0.1699, 0.8301, 0.6791]]}}, "notes_on_the_results": {"notes": ["Another state ties with parallel spins, which are shown by convention.", "The lowest orders that were compared lie within 1 meV per magnetic atom of each other, so in this method the crystal would order only below about 10 K, if at all, unless other pairs of spins couple more strongly.", "Through its 6 O, Gd shares corners with 6 Nb. Through its 4 O, Nb shares corners with 3 Gd. That count leaves out K.", "The magnetic order is undecided, since the lowest states are too close to rank with confidence.", "The gap depends on the order: in r²SCAN and on the same k-points, another state, with opposed spins and no net moment, has a gap that is 0.09 eV wider.", "The band gap is direct, at Γ. Both edges of the gap belong to the majority spin. The valence bands are as high at M, to within 0.01 eV."]}, "run_times": {"relaxation_and_ground_state": ["r²SCAN single point, 7 runs (spin-polarised): from 7 s (14 atoms, 48 k-points, light settings) to 39 s (28 atoms, 24 k-points, light settings) on 4 vCPUs, summing to 2.1 min.", "r²SCAN single point (28 atoms, 72 k-points, spin-polarised): 23 s on 16 vCPUs (AMD EPYC).", "r²SCAN relaxation (14 atoms, 36 k-points, spin-polarised, 7 steps): 8 s on 16 vCPUs (AMD EPYC).", "r²SCAN single point with band energies, 2 runs (14 atoms, 144 k-points, spin-polarised): 17 s (bands at 39 k-points) and 58 s (bands at 23 k-points) on 4 vCPUs (Intel Xeon).", "Together these used 22 vCPU-minutes."]}}